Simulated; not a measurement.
{"formula": "NaCrPu2N4", "space_group": "Cmcm", "property": "electric field gradients and quadrupole couplings", "method": {"name": "r²SCAN", "program": "dft", "known_error": "In our tests on 74 crystals, none a known magnet or with a U, 83 quadrupole couplings lay typically 10% from the measured ones, but small ones can be far off, and in four salts with nearly degenerate d orbitals Fe's Mössbauer splittings were mostly 1.6 to 3 times too large."}, "notes": ["The gradients are for atoms at rest. Vzz is the tensor's principal value of largest size. A coupling is the size of eQVzz/h, for the isotope's tabulated quadrupole moment Q (Stone, IAEA, INDC(NDS)-0833, 2021). A site's number counts its element's sites in the structure's order.", "Spin–orbit coupling is left out, which can move the gradients at and beside Pu. In our tests it moved some heavy elements' by next to nothing, and Bi's in Bi₂Se₃ by over half.", "The gradients are those of the magnetic state, whose order, uneven filling of the orbitals or slight distortion can give a site a gradient or an asymmetry that the structure's symmetry forbids. Where it makes a site's atoms differ, the largest is given. An NQR line leaves out the hyperfine field of that order, which would split it.", "The remaining notes are on the crystal's structure and ground state.", "A partly filled 5f shell has several states in r²SCAN, and a calculation can end in one that is up to 0.1 eV per atom above the lowest, with another gap and another ranking of the magnetic orders. In our tests, r²SCAN's volumes for metals with moments on plutonium ran from 6% too small to 10% too large.", "The ground state's moments on plutonium are the spins alone, without the orbital moments that spin–orbit coupling brings. The real moments on plutonium, and their order, may be quite different, and in many such metals they vanish.", "DFT can miss strong correlation in the 5f bands of plutonium, so the real states at the Fermi level may be quite different.", "r²SCAN can give a metal moments that are too large, or that the real one lacks, and can choose the wrong order."], "caution": "Some of these results are doubtful; see the notes after them.", "values": {"sites": {"Na": {"Vzz_1e21_V_per_m2": 0.47, "asymmetry": 0.07, "Vzz_axis": "along a", "isotope": "23Na", "quadrupole_coupling_size_MHz": 1.19, "highest_NQR_line_MHz": 0.594}, "Cr": {"Vzz_1e21_V_per_m2": -7.95, "asymmetry": 0.46, "isotope": "53Cr", "quadrupole_coupling_size_MHz": 28.8, "highest_NQR_line_MHz": 14.9}, "Pu": {"Vzz_1e21_V_per_m2": null}, "N1": {"Vzz_1e21_V_per_m2": 4.28, "asymmetry": 0.07, "isotope": "14N", "quadrupole_coupling_size_MHz": 2.11, "highest_NQR_line_MHz": 1.62}, "N2": {"Vzz_1e21_V_per_m2": -2.07, "asymmetry": 0.13, "isotope": "14N", "quadrupole_coupling_size_MHz": 1.02, "highest_NQR_line_MHz": 0.798}, "N3": {"Vzz_1e21_V_per_m2": -1.98, "asymmetry": 0.49, "isotope": "14N", "quadrupole_coupling_size_MHz": 0.977, "highest_NQR_line_MHz": 0.853}}}, "structure": {"cell": {"a": 3.473, "b": 12.121, "c": 11.655}, "sites": [["Na", "4c", 0, 0.0672, 0.25], ["Cr", "4c", 0, 0.8114, 0.25], ["Pu", "8f", 0, 0.3701, 0.0431], ["N", "4a", 0, 0, 0], ["N", "4c", 0, 0.3881, 0.25], ["N", "8f", 0, 0.2483, 0.6059]], "relaxed_in": "r²SCAN", "starting_structure": "a calculated one from the Alexandria database"}, "ground_state": {"method": "r²SCAN", "program": "dft", "energy_above_hull_meV_per_atom": 79, "magnetic_order": "ferromagnetic"}, "notes_on_the_results": {"notes": ["In 10²¹ V/m², Vzz comes out as +22.3 (asymmetry 0.51) at Pu. That isn't given as a value, since the f shell may be partly filled, and this calculation can't be relied on for which of its orbitals are filled.", "At Cr, N1, N2 and N3, a coarser mesh of k-points may change the gradient by up to a quarter, or by 0.04 × 10²¹ V/m² where it is small.", "The remaining notes are on the crystal's structure and ground state.", "Without a U, r²SCAN may turn an insulating nitride with moments into a metal: in our tests HSE06 opened a gap of over 0.3 eV in 12 of 40 such metals."]}, "run_times": {"this_property": ["r²SCAN single point with electric field gradients, 2 runs (16 atoms, spin-polarised): 99 s (450 k-points) and 2.5 min (768 k-points) on 16 vCPUs (Intel Xeon)."]}}